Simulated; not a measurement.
{"formula": "CuPdTe2", "space_group": "C2/m", "property": "optical response and colour of a metal", "method": {"name": "r²SCAN", "program": "dft", "known_error": "In our tests on 21 metals, its reflectance near 633 nm missed the measured one by 4 percentage points in the median, but by 19 to 28 in copper, TiN and AuAl₂, and in an earlier test by 38 in VN."}, "notes": ["The spectrum is that of independent particles, without local fields or spin–orbit coupling. The free electrons' damping isn't calculated, but taken as 0.1 eV. The transitions between bands are smeared by 0.1 eV, and their lifetimes, which would smooth peaks and dips, are left out.", "A reflectance is a flat surface's at normal incidence, and the colour is that of its mirror reflection in daylight. They and ε are means over polarisations. The film is free-standing and has that mean ε, and the sunlight is AM1.5G. The sphere is far smaller than the wavelength, and a value for a range is a mean over photon energy.", "r²SCAN puts the filled d bands of Cu too high, so any transitions from them begin too low, in a true metal by some tenths of an eV.", "The lowest plasmon is taken as the first energy at which ε₁ rises through zero with an ε₂ under 2, or under 5 if that zero is sharp. The strongest peak of energy loss can lie far higher. Over 8 eV ε₁ often grazes zero, so the plasmon can be many eV wide, and another zero could have counted. Its energy hasn't been tested against measurement."], "values": {"unscreened_plasma_energy_of_free_electrons_eV": 3.83, "least_unscreened_plasma_energy_over_polarisations_eV": 3.22, "polarisation_of_plasmon_and_onset": "in the direction in which the crystal conducts best", "lowest_plasmon_eV": 16.66, "interband_onset_eV": null, "reflectance_percent": {"450 nm": 40, "550 nm": 57, "633 nm": 63, "650 nm": 63}, "permittivity_at_633_nm": {"ε1": -8.0, "ε2": 14}, "interband_ε2": {"0.5 eV": 63, "0.75 eV": 45, "1 eV": 34, "1.25 eV": 27, "1.5 eV": 22, "2 eV": 13, "3 eV": 6.0, "5 eV": 7.6}, "plasmonic_quality_−ε1/ε2_at_633_nm": 0.58, "colour_CIELAB": {"L*": 80, "a*": -2, "b*": 17, "C*": 17}, "sunlight_absorbed_by_an_opaque_piece_percent": 40, "daylight_through_a_10_nm_film_percent": 38, "width_of_hyperbolic_range_eV": 0.0, "absorption_of_a_small_sphere_in_water_um2_per_um3": {"400 to 700 nm": 29, "700 to 1350 nm": 5.4}, "mean_interband_ε2_from_800_to_2500_nm": 36}, "structure": {"cell": {"a": 12.867, "b": 4.055, "c": 7.786, "beta": 116.75}, "sites": [["Cu", "4i", 0.1221, 0, 0.7784], ["Pd", "2a", 0, 0, 0], ["Pd", "2d", 0, 0.5, 0.5], ["Te", "4i", 0.1059, 0, 0.4152], ["Te", "4i", 0.348, 0, 0.9666]], "relaxed_in": "r²SCAN", "starting_structure": "a calculated one from the Alexandria database"}, "ground_state": {"method": "r²SCAN", "program": "dft", "energy_above_hull_meV_per_atom": 59, "magnetic_order": "none"}, "notes_on_the_results": {"notes": ["The free electrons' plasma energy is 3.83 eV (4.3 along b, 3.9 at 26° from a and 3.2 at 53° from c). The plasmon is given for light polarised in the direction in which the crystal conducts best. That polarisation's ε₁ first rises through zero at 3.12 eV, but with an ε₂ of 5.8 that is too damped to count as a plasmon. The lowest zero that is sharp, or has little loss, is the plasmon at 16.66 eV.", "Up to 8 eV, the mean ε₂ of the transitions between bands has a local peak of 7.9 at 4.9 eV. For light polarised in the direction in which the crystal conducts best, the ε₂ of the transitions between bands is already over 1 at 0.3 eV, the lowest energy that is looked at, so no onset is given. A clear window, in which it stays under 1 just above the plasmon, is looked for only where the plasmon lies under 5 eV.", "At 633 nm, depending on the polarisation, the reflectance runs from 59 to 66%, a contrast of 7 points.", "Between 0.5 and 5 eV, a small sphere of it in water absorbs with its most prominent peak at 2.76 eV, where its cross-section for each volume is 42 μm² per μm³ and ε is −2.9 + 6.5i for the polarisation that absorbs most. By 5 eV that cross-section has risen further, to 53. The sphere's plasmon needs ε₁ near −3.5 and a small ε₂.", "From 6.74 eV to 8 eV, the highest that is looked at, ε₁ is negative for one polarisation and positive for another, and that is the widest of several such stretches. But to count as hyperbolic it has to be larger in size than ε₂ in both, and no such range is 0.05 eV wide. Within that stretch it comes nearest at 7.60 eV, where ε is −1.2 + 4.7i at 5° from a and 0.58 + 4.2i nearly perpendicular to the ab plane."]}, "run_times": {"this_property": ["r²SCAN single point with independent-particle optics (8 atoms, 384 k-points, 132 bands, k·p interpolation between the k-points): 2.8 min on 4 vCPUs (AMD EPYC)."]}}